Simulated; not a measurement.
{"formula": "SrSe2O5", "space_group": "P-1", "property": "lattice thermal conductivity", "of": {"temperature_K": 600}, "method": {"name": "the phonons' Boltzmann equation with three-phonon, four-phonon and isotope scattering, and wave-like tunnelling between branches, on forces from r²SCAN", "program": "The DFT code, phono3py 4.13 and FourPhonon 1.3, with our own scripts for the force constants", "known_error": "In our test of r²SCAN near 300 K on 7 crystals with such strongly damped phonons, it was typically a factor of 1.4 from the measured value, and mostly too low."}, "notes": ["The crystal is taken as perfectly ordered, and any mixing of its elements on one kind of site, as in a solid solution, would usually lower the conductivity, and greatly if their masses differ widely.", "The conductivity is a mean over directions, for the perfect lattice as it is at 0 K, whether or not that survives to this temperature.", "The force constants were fitted to the forces in 142 randomly displaced supercells, with Born charges found by perturbation theory with r²SCAN.", "The strongest bonds set the cubic forces' share, which says little of a loosely held atom.", "The carriers' medians are weighted by the heat that each mode carries, and that of the free path needn't be the product of the other two. These medians follow whichever modes still carry the heat, so more scattering can raise them.", "Branches are counted from the lowest at each wavevector.", "The phonons' mesh has 147 wavevectors, and a listed mode's share of the heat is that of all its equivalent wavevectors together. The modes nearest Γ also stand for the longer waves that the mesh misses, so their shares, and those of the lowest frequencies, depend on the mesh. The four-phonon rates are sampled at random, so the lifetime and share of a mode that is scattered mostly that way can be far off.", "Tunnelling between branches is in the conductivity, and is left out of the shares of the heat and of the medians.", "An element's sites are numbered in the order in which the structure lists them.", "Wavevectors q are in the reciprocal axes of the conventional cell.", "The remaining notes are on the crystal's structure and ground state.", "The gap in r²SCAN is typically 20 to 30% too narrow, by our tests."], "caution": "Some of these results are doubtful; see the notes after them.", "values": {"conductivity_W_per_m_K": 0.83, "conductivity_by_axis_W_per_m_K": {"a": 0.94, "b": 0.8, "c": 0.72}, "principal_conductivities_W_per_m_K": [0.72, 0.8, 0.96], "isotopically_pure_conductivity_W_per_m_K": 0.83, "conductivity_in_100_nm_grains_W_per_m_K": 0.78, "conductivity_by_axis_within_one_100_nm_grain_W_per_m_K": {"a": 0.88, "b": 0.74, "c": 0.69}, "frequency_below_which_heat_is_carried_in_100_nm_grains_cm-1": {"50%": 37, "90%": 165}, "percent_of_heat_by_the_lowest_three_branches_in_100_nm_grains": 71, "lattice_thermal_diffusivity_mm2_per_s": 0.35, "isochoric_heat_capacity_MJ_per_m3_K": 2.39, "heat_carriers": {"median_free_path_nm": 8.5, "median_speed_km_per_s": 2.1, "median_lifetime_ps": 3.7, "percent_of_heat_capacity_that_carries_half_the_heat": 0.54}, "frequency_below_which_heat_is_carried_cm-1": {"50%": 35, "90%": 142}, "percent_of_heat_by_frequency_cm-1": {"0 to 100": 87, "100 to 200": 6, "200 to 300": 0, "300 to 400": 1, "400 to 500": 1, "500 to 600": 3, "over 600": 2}, "percent_of_heat_by_branch": {"1": 27, "2": 28, "3": 19, "4": 3, "5": 2, "6": 1, "7 to 96": 20}, "modes_that_carry_the_most_heat": [{"branch": 1, "at": "q = (0, 1/7, 0)", "equivalent_wavevectors": 2, "frequency_cm-1": 14, "speed_km_per_s": 2.1, "lifetime_ps": 23, "percent_of_heat": 3.8}, {"branch": 2, "at": "q = (1/7, 0, 0)", "equivalent_wavevectors": 2, "frequency_cm-1": 15, "speed_km_per_s": 2.2, "lifetime_ps": 18, "percent_of_heat": 3.2}, {"branch": 3, "at": "q = (1/7, 0, 0)", "equivalent_wavevectors": 2, "frequency_cm-1": 28, "speed_km_per_s": 3.8, "lifetime_ps": 6.0, "percent_of_heat": 3.2}, {"branch": 3, "at": "q = (0, 1/7, 0)", "equivalent_wavevectors": 2, "frequency_cm-1": 27, "speed_km_per_s": 3.8, "lifetime_ps": 6.0, "percent_of_heat": 3.0}, {"branch": 1, "at": "q = (1/7, 0, 0)", "equivalent_wavevectors": 2, "frequency_cm-1": 14, "speed_km_per_s": 2.2, "lifetime_ps": 16, "percent_of_heat": 2.8}, {"branch": 2, "at": "q = (0, 1/7, 0)", "equivalent_wavevectors": 2, "frequency_cm-1": 16, "speed_km_per_s": 2.3, "lifetime_ps": 14, "percent_of_heat": 2.7}, {"branch": 1, "at": "q = (1/7, 1/7, 0)", "equivalent_wavevectors": 2, "frequency_cm-1": 17, "speed_km_per_s": 2.0, "lifetime_ps": 16, "percent_of_heat": 2.4}, {"branch": 3, "at": "q = (0, 0, 1/3)", "equivalent_wavevectors": 2, "frequency_cm-1": 37, "speed_km_per_s": 3.2, "lifetime_ps": 3.7, "percent_of_heat": 2.2}], "heat_capacity_weighted_anharmonic_linewidth_percent_of_frequency": 7.0, "that_linewidth_without_four_phonon_scattering_percent": 4.3, "cubic_forces_at_classical_thermal_displacements_percent_of_harmonic": 23, "four_phonon_percent_of_heat_carrying_phonons_scattering": 21, "tunnelling_percent_of_conductivity": 46}, "structure": {"cell": {"a": 6.932, "b": 6.993, "c": 10.909, "alpha": 85.22, "beta": 81.45, "gamma": 79.67}, "sites": [["Sr", "2i", 0.1838, 0.1081, 0.2567], ["Sr", "2i", 0.3058, 0.142, 0.6079], ["Se", "2i", 0.0826, 0.6645, 0.1211], ["Se", "2i", 0.1987, 0.6607, 0.4589], ["Se", "2i", 0.3743, 0.2306, 0.9331], ["Se", "2i", 0.3822, 0.6654, 0.714], ["O", "2i", 0.0321, 0.2754, 0.4726], ["O", "2i", 0.038, 0.7887, 0.2513], ["O", "2i", 0.1629, 0.402, 0.877], ["O", "2i", 0.1852, 0.8385, 0.7339], ["O", "2i", 0.1973, 0.4472, 0.1645], ["O", "2i", 0.2598, 0.0683, 0.0199], ["O", "2i", 0.2928, 0.8673, 0.4459], ["O", "2i", 0.3163, 0.528, 0.5956], ["O", "2i", 0.4495, 0.212, 0.3691], ["O", "2i", 0.4696, 0.1297, 0.7991]], "relaxed_in": "r²SCAN", "starting_structure": "a calculated one from the Materials Project"}, "ground_state": {"method": "r²SCAN", "program": "dft", "energy_above_hull_meV_per_atom": 0, "magnetic_order": "none"}, "notes_on_the_results": {"notes": ["The direction of the lowest principal value lies 6° from c.", "The conductivity would be 19% higher without four-phonon scattering, and unchanged in the relaxation-time approximation.", "Our own correction for the longest sound waves, which phono3py's mesh samples poorly, gives 10% of the conductivity.", "The grains' walls are taken to scatter every phonon. The conductivity in grains includes 0.38 W/(m K) of tunnelling, which was calculated again with the walls' scattering added to the modes' widths. The values by axis within one grain include tunnelling.", "Tunnelling isn't calculated again for the mean values without four-phonon scattering and with one isotope of each element, but is held at 0.38 W/(m K).", "By the fitted force constants, the lowest optical mode at Γ is 54 cm⁻¹, moving the atoms mostly along b, with 43% of its kinetic energy on Se (16% on Se1 and 15% on Se4), 32% on Sr (24% on Sr1) and 25% on O; and the lowest mode of the waves that double the cell, at q = (0, 0, 1/2), is 21 cm⁻¹, moving the atoms mostly along a, with 43% of its kinetic energy on Se (15% on Se2 and 15% on Se4), 32% on Sr (17% on Sr2 and 16% on Sr1) and 25% on O. Under 40 cm⁻¹ the fit can be off by tens of cm⁻¹, and can hide a weak instability. A mode can be low because its atoms are heavy, so these shares needn't show which atom is held most loosely.", "At 600 K its phonons are strongly damped. Heat then also shifts their frequencies, which is left out, and can change the value by a third or more.", "A separate calculation of its harmonic spectrum, by frozen waves, found no imaginary mode at its own wavevectors."]}, "run_times": {"this_property": ["Drawing of randomly displaced supercells: 6 s on 4 vCPUs (AMD EPYC).", "r²SCAN single point, 146 runs: from 6 s (96 atoms, 2 k-points) to 63 s (160 atoms, 6 k-points) on 16 vCPUs (AMD EPYC), summing to 47 min.", "r²SCAN DFPT permittivity and Born charges with their ground state (32 atoms, 24 k-points, further k-points of its own for the field's response): 41 s on 16 vCPUs (AMD EPYC).", "phono3py and FourPhonon, phonon Boltzmann transport with three-phonon scattering and randomly sampled four-phonon processes, after a fit of force constants to given forces (32 atoms, 147 three-phonon q-points): 29 min on 32 vCPUs (AMD EPYC).", "Together these used 28 vCPU-hours."]}}